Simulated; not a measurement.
{"formula": "CsKCo2Cl8", "space_group": "P-1", "property": "magnetic ground state among collinear orders", "method": {"name": "r²SCAN+U+rVV10 (U = 2.3 eV on Co)", "program": "dft", "known_error": "On oxides and halides with a U in our tests, it told rightly whether a magnet has a net moment or is an antiferromagnet in 158 of 184, missed measured ordered moments by 0.3 μB on average, and gave an order to 10 of 11 that really have none. Its competing phases and elements may have used any of our builds. Put on one zero, their energies agreed within 0.13 meV per atom in nine of ten, but about one magnetic run in fifty ended in another state."}, "notes": ["The moments are spins alone, and a site's is that within a sphere whose radius is about 0.4 of its atom's shortest bond.", "A label such as Cl3 counts that element's sites, in the structure's order.", "In our tests on five chlorides and bromides, the gap in r²SCAN with a U was up to 1.5 eV too narrow.", "With a U, an order of the d orbitals can distort a crystal far more than it really does."], "caution": "Some of these results are doubtful; see the notes after them.", "values": {"magnetic_order": "antiferromagnetic", "kind_of_order_is_decided_in_this_method": true, "net_moment_μB_per_formula_unit": 0.0, "site_moments_μB": {"Co": [2.85, -2.85], "Cl3": [0.18, -0.18], "Cl2": [0.17, -0.17], "Cl4": [0.17, -0.17], "Cl1": [0.16, -0.16]}, "list_of_orders": [{"order": "the ground state's order (spins opposed in none of the Co–Co pairs at 5.74 Å, none at 5.76 Å, all at 5.84 Å and 1/3 at 6.28 Å)", "energy_meV_per_magnetic_atom": -3.6}, {"order": "spins opposed in none of the Co–Co pairs at 5.74 Å, none at 5.76 Å, all at 5.84 Å and 2/3 at 6.28 Å", "energy_meV_per_magnetic_atom": -3.3}, {"order": "spins opposed in all of the Co–Co pairs at 5.74 Å, all at 5.76 Å, none at 5.84 Å and 1/3 at 6.28 Å", "energy_meV_per_magnetic_atom": -3.0}, {"order": "spins opposed in all of the Co–Co pairs at 5.74 Å, all at 5.76 Å, none at 5.84 Å and 2/3 at 6.28 Å", "energy_meV_per_magnetic_atom": -2.7}, {"order": "parallel spins", "energy_meV_per_magnetic_atom": 0}]}, "structure": {"cell": {"a": 6.569, "b": 6.634, "c": 10.027, "alpha": 89.94, "beta": 70.88, "gamma": 61.09}, "sites": [["Cs", "1a", 0, 0, 0], ["K", "1g", 0, 0.5, 0.5], ["Co", "2i", 0.4929, 0.2526, 0.7675], ["Cl", "2i", 0.1182, 0.8331, 0.3133], ["Cl", "2i", 0.2641, 0.5602, 0.6928], ["Cl", "2i", 0.3276, 0.3371, 0.0011], ["Cl", "2i", 0.4984, 0.9446, 0.6871]], "relaxed_in": "r²SCAN+U+rVV10 (U = 2.3 eV on Co)", "starting_structure": "a calculated one from the Alexandria database"}, "ground_state": {"method": "r²SCAN+U+rVV10", "program": "dft", "energy_above_hull_meV_per_atom": 82}, "notes_on_the_results": {"notes": ["By their coarse meshes of k-points, the list's energies can be several meV off.", "The crystal's relaxation began in space group R-3 with 12 atoms in the primitive cell, and didn't keep that symmetry.", "Spins are parallel out to 5.76 Å, and opposed in all of the Co–Co pairs at 5.84 Å and in 1/3 at 6.28 Å. The spins form alternating (100) layers, 5.3 Å apart.", "This is the lowest state found from 17 collinear starts. The list's distances and energies, per Co, are from rougher runs with fewer k-points, on the structure relaxed from parallel spins. With the full k-points, and relaxed only where that promised a gain, this state lies 3.6 meV per Co below parallel spins. Relaxing this order promised next to no gain, so its structure is the one to which the parallel start relaxed. The list leaves out further states, from −2.4 up.", "The electrons with a U may settle in several states, and this is the lowest that a search found in this cell. The orbitals with a U have less symmetry than the starting structure, and the atoms were free to follow. A run that starts from free atoms' orbitals, with high parallel spins, ends instead in a metal. That lies 56 meV per atom above the lowest state that a search of the orbitals finds, with both on a starting guess that a learned potential had relaxed and DFT hadn't."]}}